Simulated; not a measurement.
{"formula": "CsRbCeBr6", "space_group": "P-31c", "property": "orbital make-up of the electronic states", "method": {"name": "r²SCAN+rVV10, with Löwdin's projections of the states", "program": "our DFT code", "known_error": "In our tests on 61 crystals, our DFT code and VASP agreed within 0.05 eV on a centre and 1 point on a share nine times in ten, but another choice of orbitals often changes a share by 10 to 60% of itself, and typically moves a centre by 0.1 eV, or by 0.3 for an early metal's d and 0.7 for a metal's p."}, "notes": ["Our DFT code projects the states on free atoms' orbitals, made orthogonal by Löwdin's method, and our own script averages over energy, so counts and shares are approximate.", "A shell's centre is the mean energy of the middle 80% of its filled states, over all its element's atoms, and its marks are the means around their 10% and 90% points. Its count includes its share of the bonds, so a formally empty shell has one too.", "Energies are from the valence-band top, and states are counted down to −12 eV, or −17 for Cs 5p, Rb 4p, Ce 5d and Br 4p. A shell may have gaps between its marks, so its centre is a mean and needn't be a level. Weight in a distant band can pull a mark far out, and the centre too.", "The shares of the highest filled and the lowest empty state are means over any states that are degenerate with them. Those within 0.3 eV can differ, since a flatter band nearby can outweigh that state.", "The rest of the states lies in shells that aren't named, such as most elements' outer s, or in no orbital, as between the atoms. Most metals' empty p shells aren't projected on, so their neighbours' counts and shares take in part of that weight.", "The empty d shell of Cs isn't projected on, so the other atoms' shares take in part of that weight.", "The d shell of Ce is wide enough to take in part of the neighbours' states, so its weight in the filled states can be too high.", "These states are calculated without spin–orbit coupling, which would split Br 4p, Ce 4f, Cs 5p and Rb 4p.", "The remaining notes are on the crystal's structure and ground state.", "r²SCAN leaves the 4f electron of trivalent Ce at the Fermi level, which can make an insulator a metal. A partly filled 4f shell has several states in r²SCAN, and a calculation can end in one that is up to 0.1 eV per atom above the lowest.", "The gap of a halide in r²SCAN+rVV10 is typically 25 to 35% too narrow, by our tests."], "caution": "The crystal's structure or ground state is in some doubt; see the notes after the results.", "structure": {"cell": {"a": 8.441, "c": 12.702}, "sites": [["Cs", "2b", 0, 0, 0], ["Rb", "2c", "1/3", "2/3", 0.25], ["Ce", "2d", "2/3", "1/3", 0.25], ["Br", "12i", 0.057, 0.4018, 0.6247]], "relaxed_in": "r²SCAN+rVV10", "starting_structure": "a calculated one from the Alexandria database"}, "values": {"filled_shells": {"Cs 5p": {"electrons_per_atom": 6.0, "centre_eV": -6.43, "lower_mark_eV": -6.5, "upper_mark_eV": -6.4}, "Rb 4p": {"electrons_per_atom": 6.0, "centre_eV": -8.98, "lower_mark_eV": -9.0, "upper_mark_eV": -9.0}, "Ce 5d": {"electrons_per_atom": 2.0, "centre_eV": null, "lower_mark_eV": null, "upper_mark_eV": -1.3}, "Ce 4f": {"electrons_per_atom": 1.0, "centre_eV": -0.63, "lower_mark_eV": -0.9, "upper_mark_eV": -0.3}, "Br 4p": {"electrons_per_atom": 5.4, "centre_eV": -0.94, "lower_mark_eV": -1.8, "upper_mark_eV": -0.2}}, "shares_within_0.3_eV_of_the_valence_band_top_percent": {"Br 4p": 97, "Ce 4f": 1, "the rest": 1}, "shares_within_0.3_eV_of_the_conduction_band_bottom_percent": {"Ce 4f": 96, "Br 4p": 3}, "shares_of_the_highest_filled_state_percent": {"Br 4p": 98, "Ce 4f": 1, "the rest": 1}, "shares_of_the_lowest_empty_state_percent": {"Ce 4f": 100}}, "ground_state": {"method": "r²SCAN+rVV10", "program": "our DFT code", "energy_above_hull_meV_per_atom": 76, "magnetic_order": "none"}, "notes_on_the_results": {"notes": ["Part of Ce 5d lies far down, among the s bands, which pull its lower mark down to −13.2 eV, and can pull its centre too, which comes out at −2.80 eV, so neither is given as a value.", "The highest energy at which Cs 5p holds most of the states is −6.36 eV, and the next band begins 4.35 eV above that. The highest energy at which Rb 4p holds most of the states is −8.96 eV, and the next band begins 2.50 eV above that.", "The remaining notes are on the crystal's structure and ground state.", "Its Ce comes out tetravalent, with no moment, which is doubtful in a compound without N, O, F or Cl: in our tests Ce was trivalent in all 30 such compounds that had a gap and a measured structure, though most of their formulas ask for that. So the real crystal, if it exists, may have moments on Ce, and then a narrower gap or none, whatever the method's usual error."]}, "run_times": {"this_property": ["Our DFT code, r²SCAN+rVV10 single point with density of states (18 atoms, 48 k-points, 320-point k-mesh for the density of states): 98 s on 16 vCPUs (Intel Xeon)."]}}